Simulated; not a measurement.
{"formula": "Li2TlSbCl6", "space_group": "R-3", "property": "Mössbauer parameters", "of": {"nucleus": "121Sb"}, "method": {"name": "r²SCAN+rVV10", "program": "dft", "known_error": "In our tests its isomer shifts missed 16 measured ones by 0.5 mm/s on average, and its quadrupole couplings missed 83 measured ones of various elements, three of them Sb's, by 10% in the median."}, "notes": ["The parameters are for atoms at rest. Velocities are for the γ ray of 37.13 keV. The coupling is eQVzz, for the ground level's tabulated quadrupole moment Q of −543 mb (Stone, IAEA, INDC(NDS)-0833, 2021).", "The isomer shift is against InSb, from the density at the nucleus by a straight line that is fitted to the measured shifts of 16 sites. In our tests that line put InSb itself at +0.47 mm/s, and not at zero. How well it ranks similar crystals hasn't been tested.", "Spin–orbit coupling is left out, which can move the gradients at and beside Tl and Sb. In our tests it moved some heavy elements' by next to nothing, and Bi's in Bi₂Se₃ by over half.", "The remaining notes are on the crystal's structure and ground state.", "Without spin–orbit coupling, the gap in r²SCAN+rVV10 of a halide of Tl or Pb is typically about 10% too narrow.", "With spin–orbit coupling a gap in r²SCAN+rVV10 is usually too narrow, so it needn't be nearer the real one than the gap without."], "values": {"sites": {"Sb": {"isomer_shift_mm_per_s": -10.83, "quadrupole_coupling_mm_per_s": -0.68, "Vzz_1e21_V_per_m2": 1.56, "asymmetry": 0, "Vzz_axis": "along c"}}}, "structure": {"cell": {"a": 6.507, "c": 22.687}, "sites": [["Li", "6c", 0, 0, 0.1705], ["Tl", "3a", 0, 0, 0], ["Sb", "3b", 0, 0, 0.5], ["Cl", "18f", -0.0021, 0.3413, 0.5637]], "relaxed_in": "r²SCAN+rVV10", "starting_structure": "a calculated one from the Alexandria database"}, "ground_state": {"method": "r²SCAN+rVV10", "program": "dft", "energy_above_hull_meV_per_atom": 50, "magnetic_order": "none"}, "notes_on_the_results": {"notes": ["By Löwdin's projections, Sb's valence shell holds 1.95 s and 1.93 p electrons, of which the p orbital along the axis of Vzz holds 0.63 electrons, and the two across it 0.65 each on average. These counts move charge from anions to cations, so they compare only between sites with like neighbours, and to about 0.03 electron. In our tests an imbalance of under 0.2 electron followed the gradient poorly. In a few test crystals an s electron was worth about −19 mm/s of shift, and a p electron +1."]}, "run_times": {"this_property": ["r²SCAN+rVV10 single point with electric field gradients (10 atoms, 196 k-points): 10 s on 16 vCPUs (Intel Xeon).", "r²SCAN+rVV10 single point (10 atoms, 196 k-points): 12 s on 16 vCPUs (Intel Xeon).", "Together these used 5.9 vCPU-minutes."]}}